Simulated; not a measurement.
{"formula": "NpNCl", "space_group": "R-3m", "property": "relaxed structure and formation energy", "method": {"name": "r²SCAN+rVV10", "program": "dft", "known_error": "On compounds of Pa to Cm in our tests, with or without rVV10, it missed over 50 measured formation enthalpies by 0.07 to 0.08 eV per atom and 147 volumes by 2.2% on average."}, "notes": ["A learned potential took the relaxation's first steps, and DFT finished it. No distortion of lower symmetry was looked for, except any that an order of spins or orbitals brings, so the crystal may be unstable against one.", "In our tests the cohesive energies of Th to Cm missed by up to 1 eV per atom.", "The formation energy is relative to α-Np, N₂ molecules and Cl₂ molecules.", "A partly filled 5f shell has several states in r²SCAN, and a calculation can end in one that is up to 0.1 eV per atom above the lowest, with another gap and another ranking of the magnetic orders.", "The moments on neptunium are the spins alone, without the orbital moment, which opposes the spin and is usually as large or larger. The real moments on neptunium, and their order, may be quite different, or they may vanish.", "Neptunium has no stable isotope, so this crystal is radioactive.", "r²SCAN+rVV10 can choose the wrong magnetic order, or give one to a crystal that really has none."], "caution": "Some of these results are doubtful; see the notes after them.", "structure": {"cell": {"a": 3.811, "c": 28.299}, "sites": [["Np", "6c", 0, 0, 0.2169], ["N", "6c", 0, 0, 0.1365], ["Cl", "6c", 0, 0, 0.385]], "relaxed_in": "r²SCAN+rVV10", "before_relaxation": {"source": "a calculated one from the Open Quantum Materials Database", "space_group": "R-3m", "cell": {"a": 3.793, "c": 29.939}, "sites": [["Np", "6c", 0, 0, 0.2133], ["N", "6c", 0, 0, 0.1388], ["Cl", "6c", 0, 0, 0.3926]]}}, "values": {"formation_energy_eV_per_atom": -2.019, "cohesive_energy_eV_per_atom": 5.69, "band_gap_eV": 0.31, "gap_is_direct": false, "least_direct_gap_eV": 0.65, "density_g_per_cm3": 8.02, "volume_Å3_per_atom": 19.77, "magnetic_order": "ferromagnetic", "kind_of_order_is_decided_in_this_method": false, "net_moment_μB_per_formula_unit": 3.0, "dimensions_of_bonding": 2, "is_polar": false, "nearest_neighbours_Å": {"Np–N": 2.27, "Np–Cl": 2.86}, "neighbours": {"Np": "4 N (3 at 2.27 and 1 at 2.28 Å) and 3 Cl at 2.86 Å", "N": "4 Np (3 at 2.27 and 1 at 2.28 Å)", "Cl": "3 Np at 2.86 Å"}, "shortest_distances_of_other_pairs_Å": {"Np–Np": 3.6}}, "notes_on_the_results": {"notes": ["Through its 4 N and 3 Cl, Np shares edges with 9 Np.", "The strongest bonds, judged by their lengths, form layers, and the shortest contact between those is Cl–Cl at 3.66 Å.", "No energy above the hull was calculated in this method.", "The magnetic order is undecided, since the lowest states are too close to rank with confidence.", "The band gap is indirect, from a point near k = (0.33, 0.34, 0.38) to Γ. Both edges of the gap belong to the majority spin. The least direct gap within one spin lies at a point near k = (0.3, 0.25, 0.67). r²SCAN puts the filled 5f levels of neptunium too high and the empty ones too low, so the real gap may be much wider than r²SCAN's, as it was by 1.5 to 2 eV in our tests of three dioxides. Here k is in the reciprocal axes of the conventional cell.", "The f electrons can settle in several states here, and a plain start needn't reach the lowest. So after a first relaxation and search of the magnetic orders, the DFT code searched for it, on coarse settings and with no symmetry imposed. The r²SCAN+rVV10 structure and order were then found again, starting from that search's orbitals, which may have less symmetry than the structure that is given. A lower state may still exist, as in a larger cell. Each search of the orbitals was also tried with a negligible U, of 10⁻⁶ eV, which can change where it ends. The crystal isn't compared with competing phases, since their orbitals weren't searched in that way. Even so, it lies at least about 40 meV per atom above another structure of this formula, one built by analogy with a form of UNCl. The ground state wasn't run with spin–orbit coupling, since such a run can't be started from chosen orbitals here."]}, "run_times": {"relaxation_and_ground_state": ["The learned potential PET-OMat, first guess at the structure, which DFT may not use (6 atoms): 11 s on 4 vCPUs (AMD EPYC).", "r²SCAN+rVV10 single point, 8 runs: from 14 s (6 atoms, 338 k-points, light settings) to 14 min (12 atoms, 100 k-points, spin-polarised) on 4 vCPUs, summing to 24 min.", "r²SCAN+rVV10 single point, 7 runs (spin-polarised, light settings): from 18 s (12 atoms, 169 k-points) to 4.4 min (24 atoms, 128 k-points) on 16 vCPUs, summing to 9.4 min.", "r²SCAN+rVV10 single point, 15 runs: from 10 s (6 atoms, 98 k-points, light settings) to 16 min (12 atoms, 64 k-points, spin-polarised, light settings) on 8 vCPUs (Intel Xeon), summing to 55 min.", "r²SCAN+rVV10 relaxation, 7 runs (spin-polarised): from 32 s (6 atoms, 784 k-points, 4 steps) to 4.0 min (24 atoms, 84 k-points, 2 steps) on 16 vCPUs, summing to 15 min.", "r²SCAN+rVV10 relaxation (24 atoms, 42 k-points, spin-polarised, 23 steps): 60 min on 32 vCPUs (Intel Xeon).", "r²SCAN+rVV10 relaxation, 2 runs (6 atoms, spin-polarised): 8.9 min (432 k-points, 2 steps) and 9.6 min (169 k-points, 8 steps) on 8 vCPUs (Intel Xeon).", "r²SCAN+rVV10 relaxation, 4 runs (spin-polarised): from 10 min (6 atoms, 392 k-points, 2 steps) to 30 min (12 atoms, 100 k-points, 8 steps) on 4 vCPUs (Intel Xeon), summing to 83 min.", "r²SCAN+rVV10 relaxation, with its SCF unconverged (24 atoms, 42 k-points, spin-polarised): 2.9 min on 16 vCPUs (AMD EPYC).", "r²SCAN+rVV10 search for the lowest filling of the orbitals, 2 runs (6 atoms, 25 k-points, spin-polarised, light settings): 49 s to 1.9 min each on 8 vCPUs (Intel Xeon).", "r²SCAN+rVV10 search for the lowest filling of the orbitals, 4 runs (spin-polarised, light settings): from 92 s (6 atoms, 25 k-points) to 16 min (12 atoms, 16 k-points) on 4 vCPUs (Intel Xeon), summing to 25 min.", "r²SCAN+rVV10 single point with band energies, 2 runs (6 atoms, 392 k-points, spin-polarised): 6.2 min (bands at 199 k-points) and 7.3 min (bands at 64 k-points) on 4 vCPUs (Intel Xeon).", "Together these used 59 vCPU-hours."]}}